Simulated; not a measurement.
{"formula": "C16H16CoN2O4", "space_group": "P-1", "property": "orbital make-up of the electronic states", "method": {"name": "r²SCAN+rVV10, with Löwdin's projections of the states", "program": "our DFT code", "known_error": "In our tests on 61 crystals, our DFT code and VASP agreed within 0.05 eV on a centre and 1 point on a share nine times in ten, but another choice of orbitals often changes a share by 10 to 60% of itself, and typically moves a centre by 0.1 eV, or by 0.3 for an early metal's d and 0.7 for a metal's p."}, "notes": ["Our DFT code projects the states on free atoms' orbitals, made orthogonal by Löwdin's method, and our own script averages over energy, so counts and shares are approximate.", "A shell's centre is the mean energy of the middle 80% of its filled states, over all its element's atoms, and its marks are the means around their 10% and 90% points. Its count includes its share of the bonds, so a formally empty shell has one too.", "What a shell has below the lowest energy that is counted, as in the 2s bands of N, O and F, is left out, so its count can be short.", "Energies are from the valence-band top, and states are counted down to −12 eV. A shell may have gaps between its marks, so its centre is a mean and needn't be a level. Weight in a distant band can pull a mark far out, and the centre too.", "The shares of the highest filled and the lowest empty state are means over any states that are degenerate with them. Those within 0.3 eV can differ, since a flatter band nearby can outweigh that state.", "The rest of the states lies in shells that aren't named, such as most elements' outer s, or in no orbital, as between the atoms. Most metals' empty p shells aren't projected on, so their neighbours' counts and shares take in part of that weight.", "The remaining notes are on the crystal's structure and ground state.", "Without a U, the gap in r²SCAN+rVV10 of a compound with moments on an open d shell can be several times too narrow.", "r²SCAN+rVV10 can choose the wrong magnetic order, or give one to a crystal that really has none."], "values": {"filled_shells": {"N 2p": {"electrons_per_atom": 3.4, "centre_eV": -5.39, "lower_mark_eV": -9.7, "upper_mark_eV": -2.6}, "H 1s": {"electrons_per_atom": 0.7, "centre_eV": -6.33, "lower_mark_eV": -9.9, "upper_mark_eV": -3.8}, "Co 3d": {"electrons_per_atom": 7.2, "centre_eV": -1.86, "lower_mark_eV": -4.8, "upper_mark_eV": -0.1}, "C 2p": {"electrons_per_atom": 2.6, "centre_eV": -5.92, "lower_mark_eV": -9.5, "upper_mark_eV": -2.7}, "O 2p": {"electrons_per_atom": 4.7, "centre_eV": -4.35, "lower_mark_eV": -8.3, "upper_mark_eV": -1.8}}, "shares_within_0.3_eV_of_the_valence_band_top_percent": {"Co 3d": 73, "O 2p": 10, "N 2p": 6, "C 2p": 5, "H 1s": 1, "the rest": 4}, "shares_within_0.3_eV_of_the_conduction_band_bottom_percent": {"C 2p": 66, "N 2p": 25, "Co 3d": 5, "O 2p": 1, "the rest": 3}, "shares_of_the_highest_filled_state_percent": {"Co 3d": 88, "O 2p": 6, "C 2p": 3, "N 2p": 1, "the rest": 1}, "shares_of_the_lowest_empty_state_percent": {"C 2p": 67, "N 2p": 26, "Co 3d": 3, "the rest": 4}}, "structure": {"cell": {"a": 7.815, "b": 9.339, "c": 10.459, "alpha": 110.61, "beta": 92.48, "gamma": 101.41}, "sites": [["N", "2i", 0.1417, 0.1723, 0.3247], ["N", "2i", 0.159, 0.7922, 0.9628], ["H", "2i", 0.0436, 0.9666, 0.6099], ["H", "2i", 0.0332, 0.3611, -0.0091], ["H", "2i", 0.0583, 0.7597, 0.3891], ["H", "2i", 0.0562, 0.5823, 0.2106], ["H", "2i", 0.2556, 0.2544, 0.7216], ["H", "2i", 0.325, 0.3293, 0.2765], ["H", "2i", 0.3293, 0.5531, 0.4919], ["H", "2i", 0.355, 0.7196, 0.6771], ["H", "2i", 0.3603, 0.9202, 0.8977], ["H", "2i", 0.3341, 0.0079, 0.6498], ["H", "2i", 0.354, 0.5832, 0.2027], ["H", "2i", 0.3673, 0.3883, 0.9738], ["H", "2i", 0.464, 0.123, 0.5702], ["H", "2i", 0.491, 0.5995, 0.3481], ["H", "2i", 0.5048, 0.2582, 0.9563], ["H", "2i", 0.4687, 0.5126, 0.818], ["Co", "2i", 0.1594, 0.9853, 0.1424], ["C", "2i", 0.037, 0.5276, 0.8073], ["C", "2i", 0.0299, 0.2687, 0.5416], ["C", "2i", 0.0369, 0.151, 0.4177], ["C", "2i", 0.0487, 0.6514, 0.931], ["C", "2i", 0.1378, 0.4188, 0.5744], ["C", "2i", 0.144, 0.547, 0.7077], ["C", "2i", 0.2294, 0.1603, 0.9388], ["C", "2i", 0.2433, 0.316, 0.3544], ["C", "2i", 0.2444, 0.4402, 0.4756], ["C", "2i", 0.2618, 0.6926, 0.7434], ["C", "2i", 0.2658, 0.8094, 0.8699], ["C", "2i", 0.3818, 0.2702, 0.9114], ["C", "2i", 0.3887, 0.2601, 0.763], ["C", "2i", 0.397, 0.9181, 0.2695], ["C", "2i", 0.4409, 0.1106, 0.6686], ["C", "2i", 0.4895, 0.5935, 0.242], ["O", "2i", 0.0968, 0.0986, 0.8493], ["O", "2i", 0.243, 0.1455, 0.0539], ["O", "2i", 0.245, 0.8354, 0.2596], ["O", "2i", 0.4193, 0.0271, 0.2216]], "relaxed_in": "r²SCAN+rVV10", "starting_structure": "a measured one from the Crystallography Open Database"}, "ground_state": {"method": "r²SCAN+rVV10", "program": "our DFT code", "energy_above_hull_meV_per_atom": 158, "magnetic_order": "antiferromagnetic"}, "notes_on_the_results": {"notes": ["The remaining notes are on the crystal's structure and ground state.", "Its volume ends 5% smaller than in the measured structure from which it began. The calculation leaves out thermal and zero-point expansion."]}, "run_times": {"this_property": ["Our DFT code, r²SCAN+rVV10 single point with density of states (156 atoms, 3×3×3 k-mesh, 180-point k-mesh for the density of states, spin-polarised): 24 min on 16 vCPUs (AMD EPYC)."]}}